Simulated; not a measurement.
{"formula": "Ba3Hf2O7", "space_group": "I4/mmm", "property": "point defect", "of": {"defect": "Al on Hf's site"}, "method": {"name": "HSE06 supercell at one k-point, with the atoms held where r²SCAN left them after a search in PBEsol, and corrected for its size", "program": "VASP 6.6.1, with our DFT code for the band gap and the permittivities, and pydefect 0.10.1 for the correction", "known_error": "Only two deep acceptors' levels were checked, which were 0.06 and 0.13 eV deeper than measured; it binds localised holes less deeply than our study in r²SCAN, by up to 2 eV in the widest gaps."}, "notes": ["Charges from +1 to −1 were calculated, in a supercell of 108 atoms whose images lie 12.5 Å apart. There, at one mean-value k-point, away from Γ, VASP relaxed ten defect structures with PBEsol, and then, with r²SCAN, the best at each charge that the defect held. A relaxation stops, often at its first step in the second functional, once it is predicted to gain under 4 meV more in the first or 8 meV in the second, and that gain is counted. One that runs out of steps may have up to 50 meV left. The size correction (after Kumagai and Oba) uses a static permittivity of 22 to 34 by axis.", "Only the nearest neighbours are listed, so longer bonds may be left out.", "The remaining notes are on the crystal's structure and ground state.", "The gap in r²SCAN is typically 20 to 30% too narrow, by our tests."], "caution": "Some of these results are doubtful; see the notes after them.", "structure": {"cell": {"a": 4.174, "c": 21.815}, "sites": [["Ba", "2a", 0, 0, 0], ["Ba", "4e", 0, 0, 0.1861], ["Hf", "4e", 0, 0, 0.4032], ["O", "2b", 0, 0, 0.5], ["O", "4e", 0, 0, 0.3078], ["O", "8g", 0, 0.5, 0.0958]], "relaxed_in": "r²SCAN", "starting_structure": "a calculated one from the Materials Project"}, "values": {"host_band_gap_eV": 5.19, "stable_charges": [0, -1], "further_charges_may_be_stable": true, "transition_levels": [{"charges": "0/-1", "above_valence_band_eV": 0.8, "below_conduction_band_eV": 4.38}]}, "ground_state": {"method": "r²SCAN", "program": "our DFT code", "energy_above_hull_meV_per_atom": 0, "magnetic_order": "none"}, "notes_on_the_results": {"notes": ["VASP then ran HSE06 on three of the defect's structures and on the perfect cell, with the atoms held. Those are the states that were stable in r²SCAN or might become so, and the hybrid hasn't tested any other charge. The valence-band top is the perfect cell's highest level, moved by r²SCAN's step from its k-point to the true top, and the gap of 5.2 eV is HSE06's by our DFT code. These values leave out spin–orbit coupling, which narrows the ground state's gap by 0.04 eV.", "As the Fermi level rises through the gap, the defect's charge goes from 0 to −1. (0/−1) lies 0.80 eV above the valence-band top and 4.38 eV below the conduction-band bottom. No positive state was found to be stable in the gap (but no starting structure put a second hole into the first one's distortion).", "Counting from the valence-band top, the study from r²SCAN's energies, in the same gap, has (0/−1) at 1.12 eV. That study's energy at a charge of 0 isn't plain r²SCAN's, whose self-interaction tends to spread a carrier. The trapped hole's energy is taken from its orbital, as calculated in the same structure without that carrier.", "At a charge of −1, it has 6 O at 1.97 to 2.05 Å, where Hf had 6 O at 2.08 to 2.11 Å. At a charge of 0, with one unpaired electron and 69% of the atoms' spin on one O, it has 6 O at 1.90 to 2.05 Å, where Hf had 6 O at 2.08 to 2.11 Å.", "With self-interaction taken out, the study in r²SCAN traps a hole 1.12 eV from the valence-band top, at a charge of 0. Methods can differ by half an eV or more on such a carrier, even on one structure.", "At a charge of +1, r²SCAN's own state would be stable. It is left out, since this method can't put a further hole's energy on the same footing as the trapped first one's, so the defect may well turn positive.", "HSE06 often makes so wide a gap too narrow, by a few tenths of an eV or, in the widest, by over 2 eV, so levels may lie further from one edge or both than is given, and one just inside the true gap may be missed."]}, "run_times": {"this_property": ["Our DFT code, r²SCAN single point (12 atoms, 64 k-points): 14 s on 4 vCPUs (AMD EPYC 7R43).", "Our DFT code, HSE06 single point with band energies (12 atoms, 25 k-points, bands at 5 k-points): 24 s on 16 vCPUs (AMD EPYC).", "Our DFT code, r²SCAN single point with band energies (12 atoms, 147 k-points, bands at 4 k-points): 14 s on 4 vCPUs (Intel Xeon Platinum 8488C).", "Our DFT code, r²SCAN DFPT Γ-point phonons, permittivity and Born charges with their ground state (12 atoms, 64 k-points, further k-points of its own for the field's response): 27 s on 16 vCPUs (Intel Xeon).", "pydefect, finite-size charge corrections, 19 runs: 2 to 4 s each on 4 vCPUs, summing to 47 s.", "Its runs, timed or not, include those on the perfect crystal, and the semilocal search for the defect's structures."]}}